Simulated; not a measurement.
{"material": "amorphous Hf₇₀Ba₃₀ oxide", "nominal_atomic_percent": {"Ba": 11.11, "Hf": 25.93, "O": 62.96}, "how_its_cells_were_made": "The learned potential PET-MAD-S 1.6 cooled 6 melts of about 100 atoms (starting temperature 4400 to 4500 K) at 96 to 99 K/ps, with its pressure corrected to DFT's, to 45% of their starting temperature, and then to 300 K in a few ps. VASP, in r²SCAN+rVV10 without spin, then relaxed each glass's atoms and volume at 0 K. Springs kept the hot anions from pairing. So fast a quench leaves more disorder than a real glass has, and the composition may really crystallise or unmix.", "cell": "Number 4 of 6. One cell's values scatter about the glass's.", "atoms_in_the_cell": {"Ba": 11, "Hf": 26, "O": 63}, "structure": {"method": "A learned potential's quench, last relaxed in r²SCAN+rVV10 by our DFT code.", "cubic_cell_side_angstrom": 11.459, "positions_angstrom": {"Ba": [[2.03, 5.3, 2.08], [1.58, 9.28, 4.2], [1.79, 8.05, 10.31], [9.95, 11.39, 4.0], [11.09, 1.55, 11.17], [10.58, 4.18, 6.98], [5.35, 11.36, 5.15], [7.09, 0.55, 0.62], [7.02, 5.49, 1.4], [1.74, 1.94, 5.19], [5.2, 6.63, 8.26]], "Hf": [[0.38, 11.43, 7.84], [4.93, 4.1, 5.6], [4.37, 3.42, 11.24], [10.97, 5.19, 10.91], [9.24, 10.03, 9.46], [8.84, 1.15, 7.34], [6.84, 3.54, 8.42], [3.07, 0.58, 9.58], [3.02, 9.59, 7.5], [7.69, 5.79, 5.3], [5.52, 9.02, 10.71], [10.31, 3.9, 2.92], [4.77, 7.26, 4.61], [9.59, 9.09, 1.1], [7.11, 8.89, 2.92], [2.51, 0.36, 1.74], [4.59, 2.64, 2.84], [10.78, 7.84, 7.34], [8.51, 6.77, 9.6], [2.12, 6.32, 6.72], [7.79, 9.01, 6.35], [2.21, 3.9, 8.93], [7.61, 2.71, 4.13], [4.19, 8.55, 1.99], [10.24, 7.34, 4.23], [6.02, 11.06, 8.47]], "O": [[3.45, 8.28, 6.01], [10.72, 1.01, 6.46], [5.6, 2.39, 4.69], [8.71, 8.21, 8.09], [7.18, 10.17, 9.96], [4.09, 7.85, 0.15], [3.15, 7.33, 3.31], [3.64, 2.5, 9.52], [1.44, 8.05, 7.7], [10.81, 5.87, 3.09], [1.66, 10.73, 6.35], [11.09, 3.86, 1.02], [10.07, 0.47, 8.96], [4.07, 11.4, 7.72], [11.44, 3.41, 4.35], [6.55, 2.39, 2.4], [4.58, 4.3, 1.59], [8.36, 10.34, 2.13], [1.95, 0.55, 11.26], [1.48, 1.56, 8.46], [1.89, 10.44, 9.01], [8.2, 10.7, 7.61], [6.18, 3.63, 10.35], [0.44, 6.96, 5.62], [0.54, 6.53, 0.31], [2.68, 5.91, 8.61], [10.57, 6.38, 8.85], [7.52, 5.46, 8.39], [3.62, 0.9, 3.38], [6.71, 1.41, 8.06], [5.74, 7.29, 2.66], [5.83, 5.41, 4.35], [10.71, 8.79, 2.83], [9.44, 6.35, 6.08], [1.68, 4.31, 6.94], [8.79, 2.91, 8.26], [6.51, 7.35, 5.98], [5.01, 3.96, 7.59], [8.13, 7.88, 1.44], [9.57, 8.34, 10.62], [0.34, 3.88, 9.6], [4.88, 11.21, 10.26], [9.97, 8.93, 5.75], [2.68, 9.86, 1.89], [7.55, 9.97, 4.64], [8.47, 4.55, 3.77], [2.79, 4.51, 10.87], [8.23, 7.38, 3.99], [6.69, 7.46, 10.27], [4.26, 8.9, 9.06], [3.45, 3.67, 4.19], [10.92, 9.6, 8.34], [5.78, 9.68, 1.22], [8.16, 1.3, 5.42], [0.86, 0.64, 2.66], [3.87, 5.85, 5.88], [9.17, 2.18, 2.89], [5.99, 9.67, 7.04], [9.68, 10.79, 11.34], [5.06, 9.24, 3.85], [7.18, 3.95, 6.04], [9.01, 5.45, 11.03], [4.01, 1.81, 0.98]]}}, "density": {"method": "The volume that VASP's r²SCAN+rVV10 gave after the learned potential's quench.", "known_error": "It was 4% from the measured density (root mean square) in 45 oxide glasses and dense films.", "g_per_cm3": 7.9}, "thermal_conductivity": {"method": "Calculated by the harmonic theory of Allen and Feldman, in r²SCAN+rVV10 without spin, by our plane-wave PAW DFT code. That relaxed the cell's atoms again at its volume, to 0.003 eV/Å, and found its force constants by perturbation theory, at 500 eV and Γ. They were interpolated to 4×4×4 wavevectors, with the long-ranged forces of the Born charges. A mode's diffusivity sums its couplings to the others by the heat flux, and we gave that sum's delta function a Gaussian's standard deviation of 0.97 meV, which is four spacings of the lower half of the modes. The modes have Bose–Einstein statistics, and the structure is frozen at every temperature. Anharmonicity, the long free paths of sound waves, any electrons' heat and a film's interfaces are left out.", "known_error": "It usually reads low, and it failed its check on films. For about 55 bulk oxide glasses at room temperature, it gave a median 0.8 of the measured value, and 0.65 to 1.1 for eight in ten. About a quarter of those were measured as diffusivities, which we multiplied by our own heat capacities. For 19 oxide and nitride films the median was 0.8 too, but that range was 0.5 to 1.6, and it predicted the changes between one laboratory's films no better than assuming none. In–Zn and In–Ga–Zn oxides read 0.45 to 0.75, and no oxide of Hf or Zr could be checked. Other temperatures are nearly unchecked, and the cold values can be much lower still, as Si₃N₄'s was at 100 K.", "at_300_k_w_per_m_k": 0.602, "along_x_y_and_z_at_300_k_w_per_m_k": [0.603, 0.571, 0.631], "by_temperature_w_per_m_k": {"100 K": 0.328, "150 K": 0.431, "200 K": 0.508, "250 K": 0.563, "300 K": 0.602, "400 K": 0.649, "500 K": 0.675, "600 K": 0.69}}, "dielectric_response": {"method": "Perturbation theory in r²SCAN+rVV10 by our DFT code, on a shifted 2×2×2 mesh, with the ions' part from the harmonic modes at Γ. One soft mode can dominate that part in a cell.", "known_error": "These weren't themselves checked against measurements. In 356 oxide cells both constants were a median 2% above those of a method in VASP, whose static constant erred by about 25% against measured oxides. That one was 1.6 to 1.8 times too high for five of nine films with much La or Zr, and only 0.4 to 0.6 of the four highest measured constants, those of Nb₂O₅, SrTa₂O₆, LaLuO₃ and a bismuth borate.", "electronic_dielectric_constant": 3.86, "static_dielectric_constant": 17.3, "mean_born_charges_e": {"Ba": 2.79, "Hf": 4.59, "O": -2.38}}, "run_times": ["r²SCAN+rVV10 relaxation, perturbation theory with a field and Allen–Feldman sums in our DFT code (100 atoms): 958 s on 16 vCPUs (AMD EPYC)."]}